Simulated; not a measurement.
{"formula": "NaVTeO5", "space_group": "P2_1/c", "property": "infrared spectrum", "method": {"name": "r²SCAN, from the harmonic vibrations at Γ and the Born charges", "program": "dft", "known_error": "In our tests of r²SCAN on 200 measured infrared and Raman lines of 41 crystals, half of the frequencies were within 1.6% and nine in ten within 7%, soft ones worst, but no intensity was compared with a measurement."}, "notes": ["By symmetry, the optical modes are 24Ag + 24Bg, seen in Raman spectra alone; and 23Au + 22Bu, seen in infrared spectra alone.", "Only a few kinds of bond are examined in naming a mode's motion, so it may also stretch others.", "The lines are at their harmonic, transverse frequencies. Stability away from Γ wasn't calculated. Intensities are areas, averaged over directions and for a mole of the formula as it's written. A relative one has the largest as 100, and is null where symmetry forbids the line. Brackets give the direction of the field that is absorbed. Only the main shares of the kinetic energy are given.", "The values leave out spin–orbit coupling.", "The remaining notes are on the crystal's structure and ground state.", "In a chromate or an alkali metal's vanadate, the gap in r²SCAN can be too wide, as four were by 15 to 23% in our tests."], "caution": "Some of these results are doubtful; see the notes after them.", "values": {"infrared_active_lines": 45, "strongest_line_cm-1": 610, "its_intensity_km_per_mol": 1041, "total_intensity_km_per_mol": 6594, "highest_polar_longitudinal_frequency_cm-1": 984, "lines": [{"frequency_cm-1": 49, "symmetry": "Au (∥ b)", "relative_intensity": 0, "raman_active": false, "kinetic_energy": "Te 56%, O 25%, V 18%"}, {"frequency_cm-1": 61, "symmetry": "Au (∥ b)", "relative_intensity": 0, "raman_active": false, "kinetic_energy": "Te 69%, O 24%"}, {"frequency_cm-1": 75, "symmetry": "Bu (⊥ b)", "relative_intensity": 0, "raman_active": false, "kinetic_energy": "Te 55%, Na 21%, O 20%"}, {"frequency_cm-1": 80, "symmetry": "Ag", "relative_intensity": null, "raman_active": true, "kinetic_energy": "Na 33%, O 33%, V 21%"}, {"frequency_cm-1": 80, "symmetry": "Bg", "relative_intensity": null, "raman_active": true, "kinetic_energy": "O 53%, Te 39%"}, {"frequency_cm-1": 89, "symmetry": "Ag", "relative_intensity": null, "raman_active": true, "kinetic_energy": "O 36%, Na 33%, Te 17%"}, {"frequency_cm-1": 97, "symmetry": "Bg", "relative_intensity": null, "raman_active": true, "kinetic_energy": "O 35%, Na 35%, V 23%"}, {"frequency_cm-1": 97, "symmetry": "Ag", "relative_intensity": null, "raman_active": true, "kinetic_energy": "Na 43%, O 28%, Te 26%"}, {"frequency_cm-1": 100, "symmetry": "Bu (⊥ b)", "relative_intensity": 0, "raman_active": false, "kinetic_energy": "Na 59%, O 25%"}, {"frequency_cm-1": 106, "symmetry": "Bu (⊥ b)", "relative_intensity": 4, "raman_active": false, "kinetic_energy": "Na 32%, Te 26%, O 24%"}, {"frequency_cm-1": 110, "symmetry": "Ag", "relative_intensity": null, "raman_active": true, "kinetic_energy": "Te 41%, O 30%, Na 16%"}, {"frequency_cm-1": 114, "symmetry": "Bg", "relative_intensity": null, "raman_active": true, "kinetic_energy": "Te 53%, O 27%, V 17%"}, {"frequency_cm-1": 116, "symmetry": "Au (∥ b)", "relative_intensity": 9, "raman_active": false, "kinetic_energy": "Na 38%, O 28%, V 21%"}, {"frequency_cm-1": 116, "symmetry": "Ag", "relative_intensity": null, "raman_active": true, "kinetic_energy": "Na 48%, Te 21%, V 16%"}, {"frequency_cm-1": 123, "symmetry": "Au (∥ b)", "relative_intensity": 5, "raman_active": false, "kinetic_energy": "Na 57%, O 20%"}, {"frequency_cm-1": 127, "symmetry": "Bu (⊥ b)", "relative_intensity": 1, "raman_active": false, "kinetic_energy": "Na 49%, O 22%, Te 19%"}, {"frequency_cm-1": 133, "symmetry": "Bu (⊥ b)", "relative_intensity": 0, "raman_active": false, "kinetic_energy": "O 60%, V 19%"}, {"frequency_cm-1": 133, "symmetry": "Bg", "relative_intensity": null, "raman_active": true, "kinetic_energy": "O 54%, Te 20%"}, {"frequency_cm-1": 137, "symmetry": "Au (∥ b)", "relative_intensity": 0, "raman_active": false, "kinetic_energy": "O 73%", "motion": "turns VO₄ groups"}, {"frequency_cm-1": 137, "symmetry": "Ag", "relative_intensity": null, "raman_active": true, "kinetic_energy": "O 47%, Te 33%"}, {"frequency_cm-1": 143, "symmetry": "Bg", "relative_intensity": null, "raman_active": true, "kinetic_energy": "Na 58%, O 21%"}, {"frequency_cm-1": 146, "symmetry": "Ag", "relative_intensity": null, "raman_active": true, "kinetic_energy": "O 68%, Te 19%"}, {"frequency_cm-1": 147, "symmetry": "Bg", "relative_intensity": null, "raman_active": true, "kinetic_energy": "O 55%, Te 25%"}, {"frequency_cm-1": 154, "symmetry": "Bg", "relative_intensity": null, "raman_active": true, "kinetic_energy": "O 61%, V 21%, Na 17%"}, {"frequency_cm-1": 156, "symmetry": "Au (∥ b)", "relative_intensity": 0, "raman_active": false, "kinetic_energy": "O 49%, Na 26%"}, {"frequency_cm-1": 160, "symmetry": "Ag", "relative_intensity": null, "raman_active": true, "kinetic_energy": "O 47%, Na 40%"}, {"frequency_cm-1": 164, "symmetry": "Bu (⊥ b)", "relative_intensity": 12, "raman_active": false, "kinetic_energy": "O 45%, Na 38%"}, {"frequency_cm-1": 165, "symmetry": "Au (∥ b)", "relative_intensity": 5, "raman_active": false, "kinetic_energy": "Na 39%, O 38%"}, {"frequency_cm-1": 168, "symmetry": "Bg", "relative_intensity": null, "raman_active": true, "kinetic_energy": "Na 75%"}, {"frequency_cm-1": 175, "symmetry": "Au (∥ b)", "relative_intensity": 8, "raman_active": false, "kinetic_energy": "O 40%, Na 36%, Te 16%"}, {"frequency_cm-1": 184, "symmetry": "Ag", "relative_intensity": null, "raman_active": true, "kinetic_energy": "O 70%, Na 16%"}, {"frequency_cm-1": 186, "symmetry": "Bu (⊥ b)", "relative_intensity": 14, "raman_active": false, "kinetic_energy": "Na 60%, O 33%"}, {"frequency_cm-1": 187, "symmetry": "Au (∥ b)", "relative_intensity": 1, "raman_active": false, "kinetic_energy": "Na 81%"}, {"frequency_cm-1": 191, "symmetry": "Ag", "relative_intensity": null, "raman_active": true, "kinetic_energy": "Na 50%, O 38%"}, {"frequency_cm-1": 196, "symmetry": "Bg", "relative_intensity": null, "raman_active": true, "kinetic_energy": "Na 50%, O 26%"}, {"frequency_cm-1": 206, "symmetry": "Bg", "relative_intensity": null, "raman_active": true, "kinetic_energy": "O 53%, Te 17%, Na 17%"}, {"frequency_cm-1": 207, "symmetry": "Bu (⊥ b)", "relative_intensity": 9, "raman_active": false, "kinetic_energy": "O 71%"}, {"frequency_cm-1": 211, "symmetry": "Au (∥ b)", "relative_intensity": 0, "raman_active": false, "kinetic_energy": "O 94%", "motion": "turns VO₄ groups"}, {"frequency_cm-1": 235, "symmetry": "Bu (⊥ b)", "relative_intensity": 9, "raman_active": false, "kinetic_energy": "O 73%"}, {"frequency_cm-1": 238, "symmetry": "Ag", "relative_intensity": null, "raman_active": true, "kinetic_energy": "Te 78%, O 21%"}, {"frequency_cm-1": 239, "symmetry": "Bg", "relative_intensity": null, "raman_active": true, "kinetic_energy": "O 77%"}, {"frequency_cm-1": 244, "symmetry": "Ag", "relative_intensity": null, "raman_active": true, "kinetic_energy": "O 70%"}, {"frequency_cm-1": 245, "symmetry": "Bg", "relative_intensity": null, "raman_active": true, "kinetic_energy": "Te 63%, O 27%"}, {"frequency_cm-1": 248, "symmetry": "Au (∥ b)", "relative_intensity": 0, "raman_active": false, "kinetic_energy": "O 83%"}, {"frequency_cm-1": 250, "symmetry": "Bu (⊥ b)", "relative_intensity": 18, "raman_active": false, "kinetic_energy": "O 87%"}, {"frequency_cm-1": 262, "symmetry": "Ag", "relative_intensity": null, "raman_active": true, "kinetic_energy": "O 84%"}, {"frequency_cm-1": 266, "symmetry": "Bg", "relative_intensity": null, "raman_active": true, "kinetic_energy": "O 79%"}, {"frequency_cm-1": 283, "symmetry": "Bu (⊥ b)", "relative_intensity": 4, "raman_active": false, "kinetic_energy": "O 91%", "motion": "bends VO₄ groups"}, {"frequency_cm-1": 291, "symmetry": "Bu (⊥ b)", "relative_intensity": 13, "raman_active": false, "kinetic_energy": "O 85%"}, {"frequency_cm-1": 292, "symmetry": "Au (∥ b)", "relative_intensity": 0, "raman_active": false, "kinetic_energy": "O 89%"}, {"frequency_cm-1": 305, "symmetry": "Au (∥ b)", "relative_intensity": 1, "raman_active": false, "kinetic_energy": "O 78%, V 16%", "motion": "bends VO₄ groups"}, {"frequency_cm-1": 307, "symmetry": "Ag", "relative_intensity": null, "raman_active": true, "kinetic_energy": "O 96%", "motion": "bends VO₄ groups"}, {"frequency_cm-1": 327, "symmetry": "Bg", "relative_intensity": null, "raman_active": true, "kinetic_energy": "O 91%", "motion": "bends VO₄ groups"}, {"frequency_cm-1": 339, "symmetry": "Au (∥ b)", "relative_intensity": 2, "raman_active": false, "kinetic_energy": "O 95%", "motion": "bends VO₄ groups"}, {"frequency_cm-1": 340, "symmetry": "Bu (⊥ b)", "relative_intensity": 43, "raman_active": false, "kinetic_energy": "O 82%", "motion": "bends VO₄ groups"}, {"frequency_cm-1": 344, "symmetry": "Bu (⊥ b)", "relative_intensity": 5, "raman_active": false, "kinetic_energy": "O 81%, V 18%", "motion": "bends VO₄ groups"}, {"frequency_cm-1": 345, "symmetry": "Ag", "relative_intensity": null, "raman_active": true, "kinetic_energy": "O 68%, V 26%", "motion": "bends VO₄ groups"}, {"frequency_cm-1": 364, "symmetry": "Au (∥ b)", "relative_intensity": 0, "raman_active": false, "kinetic_energy": "O 81%, V 17%", "motion": "bends VO₄ groups"}, {"frequency_cm-1": 369, "symmetry": "Bg", "relative_intensity": null, "raman_active": true, "kinetic_energy": "O 74%, V 23%", "motion": "bends VO₄ groups"}, {"frequency_cm-1": 373, "symmetry": "Bu (⊥ b)", "relative_intensity": 11, "raman_active": false, "kinetic_energy": "O 82%, V 18%", "motion": "bends VO₄ groups"}, {"frequency_cm-1": 378, "symmetry": "Ag", "relative_intensity": null, "raman_active": true, "kinetic_energy": "O 84%", "motion": "bends VO₄ groups"}, {"frequency_cm-1": 381, "symmetry": "Bg", "relative_intensity": null, "raman_active": true, "kinetic_energy": "O 85%", "motion": "bends VO₄ groups"}, {"frequency_cm-1": 383, "symmetry": "Au (∥ b)", "relative_intensity": 0, "raman_active": false, "kinetic_energy": "O 82%, V 17%", "motion": "bends VO₄ groups"}, {"frequency_cm-1": 392, "symmetry": "Ag", "relative_intensity": null, "raman_active": true, "kinetic_energy": "O 93%", "motion": "bends VO₄ groups"}, {"frequency_cm-1": 394, "symmetry": "Bg", "relative_intensity": null, "raman_active": true, "kinetic_energy": "O 94%", "motion": "bends VO₄ groups"}, {"frequency_cm-1": 440, "symmetry": "Bu (⊥ b)", "relative_intensity": 48, "raman_active": false, "kinetic_energy": "O 93%", "motion": "stretches Te–O"}, {"frequency_cm-1": 445, "symmetry": "Au (∥ b)", "relative_intensity": 2, "raman_active": false, "kinetic_energy": "O 91%", "motion": "stretches Te–O"}, {"frequency_cm-1": 471, "symmetry": "Ag", "relative_intensity": null, "raman_active": true, "kinetic_energy": "O 96%", "motion": "stretches Te–O"}, {"frequency_cm-1": 472, "symmetry": "Bg", "relative_intensity": null, "raman_active": true, "kinetic_energy": "O 96%", "motion": "stretches Te–O"}, {"frequency_cm-1": 520, "symmetry": "Au (∥ b)", "relative_intensity": 0, "raman_active": false, "kinetic_energy": "O 76%"}, {"frequency_cm-1": 522, "symmetry": "Bu (⊥ b)", "relative_intensity": 7, "raman_active": false, "kinetic_energy": "O 75%"}, {"frequency_cm-1": 524, "symmetry": "Bg", "relative_intensity": null, "raman_active": true, "kinetic_energy": "O 77%"}, {"frequency_cm-1": 525, "symmetry": "Ag", "relative_intensity": null, "raman_active": true, "kinetic_energy": "O 78%"}, {"frequency_cm-1": 610, "symmetry": "Bu (⊥ b)", "relative_intensity": 100, "raman_active": false, "kinetic_energy": "O 76%, V 16%", "motion": "stretches Te–O"}, {"frequency_cm-1": 617, "symmetry": "Au (∥ b)", "relative_intensity": 8, "raman_active": false, "kinetic_energy": "O 77%", "motion": "stretches Te–O"}, {"frequency_cm-1": 659, "symmetry": "Ag", "relative_intensity": null, "raman_active": true, "kinetic_energy": "O 83%", "motion": "stretches Te–O"}, {"frequency_cm-1": 660, "symmetry": "Bg", "relative_intensity": null, "raman_active": true, "kinetic_energy": "O 84%", "motion": "stretches Te–O"}, {"frequency_cm-1": 688, "symmetry": "Ag", "relative_intensity": null, "raman_active": true, "kinetic_energy": "O 82%, V 16%", "motion": "stretches Te–O"}, {"frequency_cm-1": 690, "symmetry": "Bg", "relative_intensity": null, "raman_active": true, "kinetic_energy": "O 81%, V 17%", "motion": "stretches V–O antisymmetrically"}, {"frequency_cm-1": 722, "symmetry": "Au (∥ b)", "relative_intensity": 96, "raman_active": false, "kinetic_energy": "O 77%, V 21%", "motion": "stretches V–O antisymmetrically"}, {"frequency_cm-1": 745, "symmetry": "Bu (⊥ b)", "relative_intensity": 98, "raman_active": false, "kinetic_energy": "O 84%", "motion": "stretches V–O antisymmetrically"}, {"frequency_cm-1": 763, "symmetry": "Au (∥ b)", "relative_intensity": 4, "raman_active": false, "kinetic_energy": "O 87%", "motion": "stretches V–O antisymmetrically"}, {"frequency_cm-1": 780, "symmetry": "Ag", "relative_intensity": null, "raman_active": true, "kinetic_energy": "O 85%", "motion": "stretches V–O"}, {"frequency_cm-1": 801, "symmetry": "Bu (⊥ b)", "relative_intensity": 4, "raman_active": false, "kinetic_energy": "O 87%", "motion": "stretches V–O"}, {"frequency_cm-1": 809, "symmetry": "Bg", "relative_intensity": null, "raman_active": true, "kinetic_energy": "O 90%", "motion": "stretches V–O"}, {"frequency_cm-1": 903, "symmetry": "Au (∥ b)", "relative_intensity": 12, "raman_active": false, "kinetic_energy": "O 72%, V 27%", "motion": "stretches V–O antisymmetrically"}, {"frequency_cm-1": 903, "symmetry": "Bu (⊥ b)", "relative_intensity": 43, "raman_active": false, "kinetic_energy": "O 71%, V 29%", "motion": "stretches V–O antisymmetrically"}, {"frequency_cm-1": 908, "symmetry": "Ag", "relative_intensity": null, "raman_active": true, "kinetic_energy": "O 72%, V 27%", "motion": "stretches V–O antisymmetrically"}, {"frequency_cm-1": 916, "symmetry": "Bg", "relative_intensity": null, "raman_active": true, "kinetic_energy": "O 67%, V 33%", "motion": "stretches V–O antisymmetrically"}, {"frequency_cm-1": 949, "symmetry": "Au (∥ b)", "relative_intensity": 17, "raman_active": false, "kinetic_energy": "O 80%, V 20%", "motion": "stretches V–O"}, {"frequency_cm-1": 955, "symmetry": "Ag", "relative_intensity": null, "raman_active": true, "kinetic_energy": "O 78%, V 22%", "motion": "stretches V–O"}, {"frequency_cm-1": 962, "symmetry": "Bu (⊥ b)", "relative_intensity": 14, "raman_active": false, "kinetic_energy": "O 77%, V 23%", "motion": "stretches V–O"}, {"frequency_cm-1": 965, "symmetry": "Bg", "relative_intensity": null, "raman_active": true, "kinetic_energy": "O 80%, V 20%", "motion": "stretches V–O"}]}, "structure": {"cell": {"a": 5.823, "b": 11.458, "c": 6.817, "beta": 103.19}, "sites": [["Na", "4e", 0.1758, 0.2143, 0.1804], ["V", "4e", 0.3289, 0.6228, 0.5878], ["Te", "4e", 0.2409, 0.5617, 0.0956], ["O", "4e", 0.124, 0.0913, 0.5198], ["O", "4e", 0.1405, 0.71, 0.6661], ["O", "4e", 0.1653, 0.5561, 0.3561], ["O", "4e", 0.4362, 0.5154, 0.7735], ["O", "4e", 0.4527, 0.2004, 0.9579]], "relaxed_in": "r²SCAN", "starting_structure": "a measured one from the Crystallography Open Database"}, "ground_state": {"method": "r²SCAN", "program": "dft", "energy_above_hull_meV_per_atom": 0, "magnetic_order": "none"}, "notes_on_the_results": {"notes": ["The second strongest line, at 745 cm⁻¹, is 98% as strong as the strongest, so a small error could make them change places.", "The Born charges, as means over directions and each element's atoms, are 1.28 for Na, 3.54 for V, 4.66 for Te and −1.90 for O. A line's dipole needn't follow from the mean Born charges, since their principal values run from 2.52 to 4.43 for V, from 3.47 to 5.98 for Te and from −4.90 to −0.71 for O."]}, "run_times": {"this_property": ["r²SCAN DFPT Γ-point phonons, permittivity and Born charges with their ground state (32 atoms, 24 k-points, further k-points of its own for the field's response): 67 s on 16 vCPUs (AMD EPYC)."]}}